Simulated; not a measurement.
{"formula": "Y(CN2)F", "space_group": "P2_1/m", "property": "point defect", "of": {"defect": "N vacancy", "site": ["N", "2e", 0.5595, 0.25, 0.7831]}, "method": {"name": "HSE06 supercell at one k-point, with the atoms held where r²SCAN left them after a search in PBEsol, and corrected for its size", "program": "VASP 6.6.1, with our DFT code for the band gap and the permittivities, and pydefect 0.10.1 for the correction", "known_error": "Seven anion vacancies' levels were 0.5 eV from measured ones on average."}, "notes": ["Each charge's spin was chosen at a k-point that splits degenerate levels, and in PBEsol unless another came close there, so a higher one may be the true one.", "The remaining notes are on the crystal's structure and ground state.", "The gap in r²SCAN is typically 20 to 30% too narrow, by our tests."], "caution": "Some of these results are doubtful; see the notes after them.", "structure": {"cell": {"a": 5.421, "b": 3.504, "c": 6.452, "beta": 97.38}, "sites": [["Y", "2e", 0.1443, 0.25, 0.2687], ["C", "2e", 0.3517, 0.25, 0.8318], ["N", "2e", 0.1381, 0.25, 0.8803], ["N", "2e", 0.5595, 0.25, 0.7831], ["F", "2e", 0.8346, 0.25, 0.4867]], "relaxed_in": "r²SCAN", "starting_structure": "a calculated one from the Alexandria database"}, "values": {"host_band_gap_eV": 4.56, "stable_charges": [1, 0, -1], "further_charges_may_be_stable": true, "transition_levels": [{"charges": "+1/0", "above_valence_band_eV": 3.94, "below_conduction_band_eV": 0.62}, {"charges": "0/-1", "above_valence_band_eV": 4.31, "below_conduction_band_eV": 0.24}]}, "ground_state": {"method": "r²SCAN", "program": "our DFT code", "energy_above_hull_meV_per_atom": 12, "magnetic_order": "none"}, "notes_on_the_results": {"notes": ["Charges from +3 to −1 were calculated, in a supercell of 80 atoms whose images lie 10.5 Å apart. There, at one mean-value k-point, away from Γ, VASP relaxed ten defect structures with PBEsol, and then, with r²SCAN, the best at each charge that the defect held. A relaxation stops, often at its first step in the second functional, once it is predicted to gain under 4 meV more in the first or 8 meV in the second, and that gain is counted. One that runs out of steps may have up to 50 meV left. The size correction (after Kumagai and Oba) uses a static permittivity of 8.2 to 13.9 by axis. Of two sites it is on the one that is lowest at a charge of +3, by 0.04 eV in PBEsol. Its other charges were started only there, and on another site its levels may differ.", "VASP then ran HSE06 on three of the defect's structures and on the perfect cell, with the atoms held. Those are the states that were stable in r²SCAN or might become so, and the hybrid hasn't tested any other charge. The valence-band top is the perfect cell's highest level, moved by r²SCAN's step from its k-point to the true top, and the gap of 4.6 eV is HSE06's by our DFT code.", "As the Fermi level rises through the gap, the defect's charge goes from +1 to 0, then −1. (+1/0) lies 3.94 eV above the valence-band top and 0.62 eV below the conduction-band bottom. (0/−1) lies 4.31 eV above the valence-band top and 0.24 eV below the conduction-band bottom.", "Counting from the valence-band top, the study from r²SCAN's energies, in the same gap, has (+1/0) at 3.75 eV; (0/−1) at 4.16 eV.", "At a charge of +1, its nearest C (at first 1.21 Å away) moves about 0.25 Å inwards. At a charge of 0, with one unpaired electron and 75% of the atoms' spin on one C, two Y and one N, its nearest C (at first 1.21 Å away) moves about 0.35 Å inwards. At a charge of −1, with two unpaired electrons and 48% of the atoms' spin on one C and one Y, its nearest C (at first 1.21 Å away) moves about 0.35 Å inwards.", "The study in r²SCAN has these doubts, which the hybrid hasn't tested. With the Fermi level at the valence-band top, F on N's site and a distant vacancy of F together cost 1.2 eV less, so there this vacancy may turn into such a pair.", "HSE06 often makes so wide a gap too narrow, by a few tenths of an eV or, in the widest, by over 2 eV, so levels may lie further from one edge or both than is given, and one just inside the true gap may be missed."]}, "run_times": {"this_property": ["Our DFT code, r²SCAN single point (10 atoms, 80 k-points): 6 s on 4 vCPUs (Intel Xeon).", "Our DFT code, HSE06 single point with band energies (10 atoms, 48 k-points, bands at 1 k-point): 19 s on 16 vCPUs (AMD EPYC).", "Our DFT code, r²SCAN single point with band energies (10 atoms, 160 k-points, bands at 4 k-points): 9 s on 4 vCPUs (Intel Xeon).", "Our DFT code, r²SCAN DFPT Γ-point phonons, permittivity and Born charges with their ground state (10 atoms, 80 k-points, further k-points of its own for the field's response): 14 s on 16 vCPUs (AMD EPYC).", "pydefect, finite-size charge corrections, 12 runs: 2 to 3 s each on 4 vCPUs, summing to 30 s.", "Its runs, timed or not, include those on the perfect crystal, and the semilocal search for the defect's structures."]}}